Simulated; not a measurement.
{"formula": "RbCmW2O8", "space_group": "C2/c", "property": "electric field gradients and quadrupole couplings", "method": {"name": "r²SCAN", "program": "dft", "known_error": "In our tests on 74 crystals, none a known magnet or with a U, 83 quadrupole couplings lay typically 10% from the measured ones, but small ones can be far off, and in four salts with nearly degenerate d orbitals Fe's Mössbauer splittings were mostly 1.6 to 3 times too large."}, "notes": ["The gradients are for atoms at rest. Vzz is the tensor's principal value of largest size. A coupling is the size of eQVzz/h, for the isotope's tabulated quadrupole moment Q (Stone, IAEA, INDC(NDS)-0833, 2021). A site's number counts its element's sites in the structure's order.", "Spin–orbit coupling is left out, which can move the gradients at and beside Cm and W. In our tests it moved some heavy elements' by next to nothing, and Bi's in Bi₂Se₃ by over half.", "We haven't compared a gradient at W with measurement, so the known error doesn't cover it.", "The gradients are those of the magnetic state, whose order, uneven filling of the orbitals or slight distortion can give a site a gradient or an asymmetry that the structure's symmetry forbids. Where it makes a site's atoms differ, the largest is given. An NQR line leaves out the hyperfine field of that order, which would split it.", "The remaining notes are on the crystal's structure and ground state.", "Nearly all the compounds of Cm from which the hull is built are copies of like elements' compounds, so a missing competing phase is likelier than usual.", "In a wide-gap oxide of Ti, V, Nb, Ta, Mo or W, the gap in r²SCAN is typically 0 to 15% below the measured edge of absorption, by our tests.", "With spin–orbit coupling a gap in r²SCAN is usually too narrow, so it needn't be nearer the real one than the gap without.", "r²SCAN can choose the wrong magnetic order, or give one to a crystal that really has none."], "values": {"sites": {"Rb": {"Vzz_1e21_V_per_m2": 1.74, "asymmetry": 0.62, "Vzz_axis": "at 78° to its shortest bond (to O)", "isotope": "87Rb", "quadrupole_coupling_size_MHz": 5.63, "highest_NQR_line_MHz": 2.99}, "Cm": {"Vzz_1e21_V_per_m2": null}, "W": {"Vzz_1e21_V_per_m2": 31.0, "asymmetry": 0.73}, "O1": {"Vzz_1e21_V_per_m2": -2.6, "asymmetry": 0.61, "isotope": "17O", "quadrupole_coupling_size_MHz": 1.61, "highest_NQR_line_MHz": 0.453}, "O2": {"Vzz_1e21_V_per_m2": -2.08, "asymmetry": 0.48, "isotope": "17O", "quadrupole_coupling_size_MHz": 1.29, "highest_NQR_line_MHz": 0.371}, "O3": {"Vzz_1e21_V_per_m2": 2.73, "asymmetry": 0.31, "isotope": "17O", "quadrupole_coupling_size_MHz": 1.69, "highest_NQR_line_MHz": 0.497}, "O4": {"Vzz_1e21_V_per_m2": -3.01, "asymmetry": 0.65, "isotope": "17O", "quadrupole_coupling_size_MHz": 1.86, "highest_NQR_line_MHz": 0.523}}}, "structure": {"cell": {"a": 10.807, "b": 10.636, "c": 7.65, "beta": 130.58}, "sites": [["Rb", "4e", 0, 0.1979, 0.25], ["Cm", "4e", 0, 0.7733, 0.25], ["W", "8f", 0.1929, 0.4992, 0.732], ["O", "8f", 0.0241, 0.3941, 0.9742], ["O", "8f", 0.1319, 0.0772, 0.6933], ["O", "8f", 0.1873, 0.4303, 0.4373], ["O", "8f", 0.2298, 0.1563, 0.1352]], "relaxed_in": "r²SCAN", "starting_structure": "a guess, made by putting other elements into another crystal's structure, with its cell estimated from like compounds, by learned potentials and a fit to DFT's volumes"}, "ground_state": {"method": "r²SCAN", "program": "dft", "energy_above_hull_meV_per_atom": 0, "magnetic_order": "antiferromagnetic"}, "notes_on_the_results": {"notes": ["In 10²¹ V/m², Vzz comes out as +24.0 (asymmetry 0.57) at Cm. That isn't given as a value, since the f shell may be partly filled, and this calculation can't be relied on for which of its orbitals are filled."]}, "run_times": {"this_property": ["r²SCAN single point with electric field gradients (24 atoms, 5×5×5 k-mesh, spin-polarised): 32 s on 16 vCPUs (AMD EPYC)."]}}